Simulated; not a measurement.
{"formula": "Hf2FePdCu2Al2", "space_group": "P-4m2", "property": "plasma frequency and Fermi velocity", "method": {"name": "r²SCAN", "program": "The DFT code and BoltzTraP2 26.3.1", "known_error": "In our tests on 28 metals, its plasma frequencies missed the measured ones by 13% in the median and were mostly too high, most of all in the magnets Fe and FeSn, at 1.7 and 2.6 times the measured."}, "notes": ["BoltzTraP2 interpolated the bands from 100 irreducible k-points. The sums over the Fermi surface are at 300 K, without spin–orbit coupling. The plasma frequency is Drude's, unscreened. All electrons are taken to have one mean free path λ, which isn't calculated. Correlations that make electrons heavier are left out.", "These are the figures of the magnetic order that is given, and can change much with that order.", "The remaining notes are on the crystal's structure and ground state.", "r²SCAN puts the magnetic metals Cr, Fe and Co too low in energy beside many of their compounds, so one that has been made can seem unstable, most of all where that element is among its competing phases.", "r²SCAN can give a metal moments that are too large, or that the real one lacks, and can choose the wrong order."], "structure": {"cell": {"a": 4.384, "c": 6.248}, "sites": [["Hf", "2g", 0, 0.5, 0.244], ["Fe", "1a", 0, 0, 0], ["Pd", "1c", 0.5, 0.5, 0.5], ["Cu", "1b", 0.5, 0.5, 0], ["Cu", "1d", 0, 0, 0.5], ["Al", "2g", 0, 0.5, 0.7609]], "relaxed_in": "r²SCAN", "starting_structure": "a calculated one from the Open Quantum Materials Database"}, "values": {"plasma_frequency_eV": 3.92, "rms_fermi_velocity_1e5_m_per_s": 4.19, "resistivity_times_mean_free_path_1e-16_ohm_m2": 14.6, "lowest_plasma_frequency_eV": 3.89, "highest_plasma_frequency_eV": 3.94, "resistivity_times_mean_free_path_along_best_axis_1e-16_ohm_m2": 14.5, "resistivity_times_mean_free_path_along_worst_axis_1e-16_ohm_m2": 14.9}, "ground_state": {"method": "r²SCAN", "program": "dft", "energy_above_hull_meV_per_atom": 58, "magnetic_order": "antiferromagnetic"}, "notes_on_the_results": {"notes": ["The plasma frequency is 3.94 eV in the ab plane and 3.89 along c, with a root mean square of 3.92. On their own k-mesh, these sums have 0.50 states per eV and atom at the Fermi level.", "The resistivity times λ is 14.5 × 10⁻¹⁶ Ω m² in the ab plane and 14.9 along c, with a harmonic mean of 14.6."]}, "run_times": {"this_property": ["r²SCAN single point with band energies, 3 runs (16 atoms, 360 k-points, spin-polarised): from 28 s (bands at 45 k-points) to 1.8 min (bands at 320 k-points) on 16 vCPUs (AMD EPYC), summing to 3.2 min.", "BoltzTraP2, band interpolation and Boltzmann transport, 2 runs (16 atoms, 18 bands): 8 s (100 irreducible k-points) and 9 s (45 irreducible k-points) on 4 vCPUs (AMD EPYC).", "Together these used 52 vCPU-minutes."]}}